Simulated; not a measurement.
{"step": "BF2* → BF* + F*", "face": "Mo(321)", "about": "Part of a network of reactions for the thermal atomic layer deposition of Mo on itself. The slab was cut from the crystal at rev-vdW-DF2's lattice (a = 3.149 Å), and is 8.2 Å thick, with its lowest 45% of atoms held. It has narrow (110) terraces, between close-packed steps. In rev-vdW-DF2's tests of this slab with Cl, CO and an adatom, a finer k-mesh than the energies' moved an energy of adsorption by up to 0.02 eV (0.9%), a wider cell (where the site was the same) by 0.010 eV (0.5%), and more held layers by 0.007 eV (0.4%), where the percentages are of those energies' mean size.", "method": "Plane-wave PAW DFT in our DFT code. rev-vdW-DF2 made the structures and vibrations, from starts that learned potentials proposed, and r²SCAN+rVV10, optB88-vdW and RPBE are single points on those structures. optB88-vdW is close kin to rev-vdW-DF2, so their agreement shows little, and RPBE has no dispersion, so it binds large fragments too weakly. A star marks what is adsorbed. Each fragment is alone in its cell on a clean face, where a film that grows is crowded and rough. Energies are electronic, with no zero-point energy unless they say so. The slab is Mo66, with its lowest 30 atoms held, in a cell of 1.11 nm² by 25 Å, with a dipole correction. Its k-mesh is 2×2 shifted for structures and 3×3 for energies, which are extrapolated from a Gaussian smearing of 0.2 eV. Each energy had a search for lower electronic states. rev-vdW-DF2's also tested for a magnet, and the other methods have spin only where it found one. Wavenumbers are with the slab held still, so by the reduced mass the stretch of a bond to one of its atoms is too low, by up to about half where that atom is much the lighter. Reactants and products are each at their lowest found, and apart, from runs that aren't among those timed here. Atoms count as bonded within 1.22 times the sum of their covalent radii plus 0.1 Å, and hollows of different stacking aren't told apart.", "search": "The learned potential PET-MAD began 18 scans and 40 guesses with the bonds half made, and refined the lowest, which it also tried at 24 other places. Another learned potential climbed from 32 copies of the lowest tops. DFT tried 2 of the lowest paths, and a lower one may exist. Moves between sites and conformers are taken to be faster than the step. One calculator jumped between all these structures, which is the likely cause of any warning on its trajectory's energy.", "known_errors": ["Against 15 barriers of small molecules on Ru, Rh, Ir and NiAl, derived from measurements (three are those of functionals that match molecular beams, one of them RPBE), the mean absolute error was 0.41 eV (46% of the mean size) in rev-vdW-DF2, 0.50 (55%) in r²SCAN+rVV10, 0.35 (39%) in optB88-vdW and 0.16 (18%) in RPBE. On average rev-vdW-DF2 put the 7 from the gas 0.56 eV (77%) too low, the 5 splittings on the surface 0.29 eV (31%) too low and the 3 recombinations 0.28 eV (22%) too high. In rev-vdW-DF2, 29 differences between them of over 0.2 eV (0.87 on average) were 58% off, and 86% had the right sign. So rev-vdW-DF2 missed our pass mark (0.2 eV and 25%, with differences under 50% off and 85% right in sign). RPBE met it. Trends between faces are barely tested. No measured case had a halogen, a precursor or a large ligand, or was on Mo or a silicide.", "A random 162 steps were searched again on PET-MAD alone, about three times as hard and from another seed. In rev-vdW-DF2 its top was over 0.1 eV lower (about 14% of a typical barrier) in 24, and that much higher in 11. Only 10 of the lower ones were converged saddles that lead to the products, and those were at most 0.5 eV lower.", "As a test of the program alone, VASP made r²SCAN+rVV10 single points on the same structures for 1099 steps of smaller fragments without spin. Its barriers differed from our DFT code's by a mean 0.004 eV (0.6% of their mean size), and by at most 0.03."], "outcome": "The top is a saddle that was converged on DFT's forces, with a negative curvature along its mode. DFT relaxations from its two sides gave the structures before and after it. Those could stop at 0.05 eV/Å, so either may be a shelf and no true minimum.", "top_above_the_reactants_eV": {"rev-vdW-DF2": 0.11, "r²SCAN+rVV10": 0.04, "optB88-vdW": 0.14, "RPBE": 0.15, "range": "0.11 eV, 100% of their mean size (0.10 eV without RPBE)"}, "reaction_energy_eV": {"rev-vdW-DF2": -1.16, "r²SCAN+rVV10": -1.29, "optB88-vdW": -1.13, "RPBE": -1.26, "range": "0.16 eV, 13% of their mean size (0.16 eV without RPBE)", "signs": "agree"}, "rates": {"about": "By transition-state theory, at kT/h over the highest in free energy of the top and the two sides, with no tunnelling, diffusion or count of equivalent paths. Where two fragments meet, a constant is per site, and is to be multiplied by both coverages. The adsorbate's atoms vibrate harmonically on a rigid slab, with imaginary modes and those under 50 cm⁻¹ raised to that, which understates the entropy of what is loosely bound.", "°C": [200, 300, 400], "forward": {"rev-vdW-DF2_zero_point_change_to_the_top_eV": -0.04, "rev-vdW-DF2_prefactor_over_the_top_at_300_°C_per_s": "2.0e+12", "log10_rate_constant_per_s": {"rev-vdW-DF2": [11.5, 11.7, 11.8], "r²SCAN+rVV10": [12.2, 12.2, 12.3], "optB88-vdW": [11.2, 11.4, 11.6], "RPBE": [11.0, 11.3, 11.5], "range": [1.2, 0.9, 0.8], "range_without_RPBE": [1.0, 0.8, 0.7]}}, "backward": {"rev-vdW-DF2_zero_point_change_to_the_top_eV": -0.01, "rev-vdW-DF2_prefactor_over_the_top_at_300_°C_per_s": "3.4e+12", "log10_rate_constant_per_s": {"rev-vdW-DF2": [-1.0, 1.4, 3.1], "r²SCAN+rVV10": [-1.6, 0.9, 2.6], "optB88-vdW": [-0.9, 1.4, 3.1], "RPBE": [-2.4, 0.2, 2.1], "range": [1.5, 1.2, 1.0], "range_without_RPBE": [0.7, 0.5, 0.5]}}}, "in_rev-vdW-DF2": {"apart": {"BF2*": "B to 3 Mo; F to 1 Mo", "BF*": "B to 4 Mo", "F*": "F to 2 Mo"}, "along_the_path": {"before": {"eV_against_the_top_on_the_structures_mesh": -0.03, "parting_F1–B2_Å": 1.48, "bonded": "F to 1 Mo (×2); B to 3 Mo"}, "top": {"eV_against_the_top_on_the_structures_mesh": 0.0, "parting_F1–B2_Å": 1.65, "bonded": "F to 2 Mo; B to 4 Mo"}, "after": {"eV_against_the_top_on_the_structures_mesh": -1.13, "parting_F1–B2_Å": 3.01, "bonded": "F to 2 Mo; B to 5 Mo"}}, "at_the_top": {"bonds_to_the_slab_Å": {"F1–Mo(s)": [2.26, 2.41], "B2–Mo(s)": [2.22, 2.55, 2.68, 2.77]}, "own_bonds_Å": {"F1–B2": 1.65, "B2–F3": 1.38}, "bader_charge_e": -0.91, "bader_charges_e": {"F1": -0.79, "B2": 0.75, "F3": -0.87}, "work_function_eV": {"clean": 4.45, "with_it": 4.56}, "d_band_centre_of_the_bonded_atoms_when_clean_eV": -0.19, "largest_move_of_a_slab_atom_Å": 0.1, "wavenumbers_cm-1": "176i 86 124 169 224 316 340 484 1034", "structure_Å": "F1 0.00 0.00 1.59; B2 1.06 0.76 0.58; F3 2.00 1.17 1.51; Mo(s) -1.82 0.37 0.06; Mo(s) 0.27 -1.60 0.02; Mo(s) 0.24 1.14 -1.44; Mo(s) 2.24 -0.76 -1.41; Mo(s) 3.21 1.67 -0.73"}}, "run_times": ["a search for a fragment's poses with the learned potential PET-MAD (69 atoms): 238 s on 16 vCPUs (AMD EPYC).", "a search for a step's saddles with the learned potential PET-MAD (69 atoms): 956 s on 16 vCPUs (Intel Xeon).", "rev-vdW-DF2 search for a saddle and its ends in our DFT code, with the learned potential PET-MAD choosing the steps (69 atoms): 642 s on 16 vCPUs (AMD EPYC).", "rev-vdW-DF2 relaxation of a slab in our DFT code (66 atoms): 29 s on 16 vCPUs (AMD EPYC).", "rev-vdW-DF2 single point on a slab in our DFT code, with a search for lower electronic states, 3 runs (66 to 69 atoms): 16 to 337 s each on 16 vCPUs (AMD EPYC).", "r²SCAN+rVV10 single point on a slab in our DFT code, with a search for lower electronic states, 2 runs (66 to 69 atoms): 117 to 168 s each on 16 vCPUs (AMD EPYC).", "optB88-vdW single point on a slab in our DFT code, with a search for lower electronic states, 2 runs (66 to 69 atoms): 36 to 105 s each on 16 vCPUs (AMD EPYC, Intel Xeon).", "RPBE single point on a slab in our DFT code, with a search for lower electronic states, 2 runs (66 to 69 atoms): 34 to 38 s each on 16 vCPUs (AMD EPYC).", "searches for saddles and their ends with a learned potential, and not DFT (69 atoms): 18 s on one shared H100.", "rev-vdW-DF2 force constants of an adsorbate by finite differences in our DFT code (69 atoms): 597 s on 16 vCPUs (Intel Xeon)."]}